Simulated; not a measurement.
{"formula": "La3CO2", "space_group": "Immm", "property": "relaxed structure and formation energy", "method": {"name": "r²SCAN", "program": "dft", "known_error": "On oxides and halides in our tests, it missed measured formation enthalpies by 0.07 eV per atom and volumes by 1% on average. Its competing phases and elements may have used one too. Put on one zero, their energies agreed within 0.13 meV per atom in nine of ten, but about one magnetic run in fifty ended in another state."}, "notes": ["A learned potential took the relaxation's first steps, and DFT finished it. No distortion of lower symmetry was looked for, except any that an order of spins or orbitals brings, so the crystal may be unstable against one.", "The hull is built from a list of measured and predicted phases of these elements, in the same method. Most of those were relaxed by a learned potential and then loosely by DFT, which in a few left the potential's cell as it was.", "The states at the Fermi level are averaged over about 0.1 eV.", "A label such as La1 counts that element's sites, in the structure's order.", "The formation energy is relative to double hcp La, graphite and O₂ molecules."], "structure": {"cell": {"a": 3.755, "b": 5.273, "c": 11.154}, "sites": [["La", "2a", 0, 0, 0], ["La", "4i", 0, 0, 0.3343], ["C", "2d", 0.5, 0, 0.5], ["O", "4j", 0.5, 0, 0.1612]], "relaxed_in": "r²SCAN", "before_relaxation": {"source": "a calculated one from the Alexandria database", "space_group": "Immm", "cell": {"a": 3.764, "b": 5.274, "c": 11.161}, "sites": [["La", "2a", 0, 0, 0], ["La", "4i", 0, 0, 0.3344], ["C", "2d", 0.5, 0, 0.5], ["O", "4j", 0.5, 0, 0.161]]}}, "values": {"formation_energy_eV_per_atom": -2.168, "energy_above_hull_meV_per_atom": 0, "cohesive_energy_eV_per_atom": 6.35, "band_gap_eV": 0.0, "states_at_fermi_level_per_eV_per_atom": 0.26, "unenhanced_sommerfeld_coefficient_mJ_per_K2_per_mol_of_atoms": 0.61, "density_g_per_cm3": 6.93, "volume_Å3_per_atom": 18.4, "magnetic_order": "none", "dimensions_of_bonding": 3, "is_polar": false, "nearest_neighbours_Å": {"La–O": 2.6, "La–C": 2.63}, "neighbours": {"La1": "4 O at 2.60 Å and 2 C at 2.64 Å [LaO₄C₂ octahedron]", "La2": "2 C at 2.63 Å and 4 O (2 at 2.64 and 2 at 2.69 Å) [LaC₂O₄ octahedron]", "C": "6 La (4 at 2.63 and 2 at 2.64 Å)", "O": "6 La (2 at 2.60, 2 at 2.64 and 2 at 2.69 Å)"}, "shortest_distances_of_other_pairs_Å": {"La–La": 3.7}, "lowest_mixture_of_other_formulas": [{"formula": "La6CO5", "space_group": "C2/m", "share_of_atoms": 0.8, "formation_energy_eV_per_atom": -2.635, "structure_is_by_analogy": true}, {"formula": "LaC", "space_group": "P-1", "share_of_atoms": 0.2, "formation_energy_eV_per_atom": -0.287, "structure_is_from": "Alexandria"}], "energy_above_that_mixture_meV_per_atom": -3}, "notes_on_the_results": {"notes": ["Through its 2 C and 4 O, each La shares edges with 12 La, and corners with 6 La (La–C/O–La 178 to 180°).", "Another structure of this formula, one built by analogy with a form of Pr₃CO₂, in space group Fddd, lies 2 meV per atom below the crystal, which counts as a tie, and has nearly the same volume.", "The relaxed crystal is itself among the listed phases, one from Alexandria.", "No lower state came from starting with parallel spins."]}, "run_times": {"relaxation_and_ground_state": ["The learned potential PET-MAD, first guess at the structure, which DFT may not use (6 atoms): 12 s on 4 vCPUs (AMD EPYC).", "r²SCAN single point, 5 runs (6 atoms): from 5 s (72 k-points, spin-polarised) to 13 s (320 k-points, spin-polarised, light settings) on 4 vCPUs, summing to 40 s.", "r²SCAN relaxation (6 atoms, 360 k-points, 6 steps): 9 s on 4 vCPUs (AMD EPYC 9R45).", "r²SCAN single point with band energies (6 atoms, 432 k-points, bands at 327 k-points): 9 s on 16 vCPUs (AMD EPYC).", "Together these used 6.5 vCPU-minutes."]}}